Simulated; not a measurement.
{"formula": "CaSb2F12", "space_group": "P-1", "property": "electronic permittivity and Born charges", "method": {"name": "HSE06 perturbation theory, with the ions held, on the structure from r²SCAN+rVV10", "program": "dft", "known_error": "In our tests of HSE06 on 19 crystals without moments, the electronic permittivity was typically 2% from the measured one, and at worst 35% too low."}, "notes": ["The indices and the reflectance, at normal incidence, hold well below the gap and above the vibrations, and the polarisability is by Clausius and Mossotti's relation. A single permittivity is a mean over directions, and the single index and the reflectance follow from the mean electronic permittivity. The principal indices are listed lowest first, and the birefringence is their spread.", "Tensors have x along a and y in the plane of a and b, and a Born tensor is that of the atom at its site's listed position, with a row for each direction of the field. An element's sites are numbered in the structure's order.", "The structure's stability wasn't tested in HSE06.", "The values leave out spin–orbit coupling.", "The remaining notes are on the crystal's structure and ground state.", "The gap of a halide in r²SCAN+rVV10 is typically 25 to 35% too narrow, by our tests."], "structure": {"cell": {"a": 5.076, "b": 5.645, "c": 8.608, "alpha": 105.23, "beta": 90.65, "gamma": 115.41}, "sites": [["Ca", "1a", 0, 0, 0], ["Sb", "2i", 0.2349, 0.4784, 0.7255], ["F", "2i", 0.1685, 0.741, 0.2862], ["F", "2i", 0.1938, 0.7225, 0.629], ["F", "2i", 0.2155, 0.7169, 0.9308], ["F", "2i", 0.2929, 0.2723, 0.8587], ["F", "2i", 0.2928, 0.2584, 0.5413], ["F", "2i", 0.3472, 0.2907, 0.216]], "relaxed_in": "r²SCAN+rVV10", "starting_structure": "a guess, made by putting other elements into another crystal's structure, and relaxing or resizing it with learned potentials"}, "values": {"electronic_permittivity": 2.01, "refractive_index": 1.42, "principal_refractive_indices": [1.417, 1.418, 1.421], "birefringence": 0.004, "reflectance_below_the_gap": 0.03, "electronic_polarisability_Å3_per_formula_unit": 12.8, "electronic_permittivity_tensor": [[2.01, 0, 0], [0, 2.01, 0], [0, 0, 2.02]], "born_charges_e": [{"site": "Ca", "mean": 2.47, "tensor": [[2.37, -0.02, 0.15], [0.06, 2.66, 0.09], [-0.19, 0.09, 2.39]]}, {"site": "Sb", "mean": 4.12, "tensor": [[4.16, 0.03, -0.06], [-0.02, 4.0, -0.06], [0.12, -0.06, 4.22]]}, {"site": "F1", "mean": -0.79, "tensor": [[-0.93, -0.19, 0.02], [-0.19, -0.8, 0.04], [-0.02, 0.01, -0.65]]}, {"site": "F2", "mean": -0.79, "tensor": [[-0.73, 0.17, -0.08], [0.18, -0.86, 0.13], [-0.12, 0.18, -0.78]]}, {"site": "F3", "mean": -1.0, "tensor": [[-1.0, 0.26, 0.33], [0.26, -0.86, -0.28], [0.33, -0.29, -1.15]]}, {"site": "F4", "mean": -0.99, "tensor": [[-0.74, 0.12, -0.11], [0.08, -1.27, 0.48], [-0.09, 0.46, -0.97]]}, {"site": "F5", "mean": -0.77, "tensor": [[-0.7, 0.05, 0.17], [0.05, -0.65, -0.09], [0.18, -0.1, -0.96]]}, {"site": "F6", "mean": -1.01, "tensor": [[-1.24, -0.41, -0.35], [-0.38, -0.88, -0.26], [-0.3, -0.22, -0.9]]}]}, "ground_state": {"method": "r²SCAN+rVV10", "program": "dft", "energy_above_hull_meV_per_atom": 0, "magnetic_order": "none"}, "notes_on_the_results": {"notes": ["Light that passes straight through the layers has indices of 1.418 and 1.418, which differ by 0.001."]}, "run_times": {"this_property": ["HSE06 single point (15 atoms, 18 k-points): 7 s on 16 vCPUs (AMD EPYC).", "HSE06 DFPT permittivity and Born charges with their ground state (15 atoms, 18 k-points, further k-points of its own for the field's response): 97 s on 16 vCPUs (Intel Xeon).", "Together these used 28 vCPU-minutes."]}}